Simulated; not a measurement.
{"formula": "Sc2Mn3Ni", "space_group": "P6_3/mmc", "property": "relaxed structure and formation energy", "method": {"name": "r²SCAN", "program": "dft", "known_error": "On magnetic metals in our tests, it missed measured formation enthalpies by 0.08 eV per atom and volumes by 2% on average. Its competing phases and elements may have used any of our builds. Put on one zero, their energies agreed within 0.13 meV per atom in nine of ten, but about one magnetic run in fifty ended in another state."}, "notes": ["A learned potential took the relaxation's first steps, and DFT finished it. No distortion of lower symmetry was looked for, except any that an order of spins or orbitals brings, so the crystal may be unstable against one.", "The hull is built from a list of measured and predicted phases of these elements, in the same method. Most of those were relaxed by a learned potential and then loosely by DFT, which in a few left the potential's cell as it was.", "In our tests the cohesive energies of 22 transition metals missed by 0.4 eV per atom on average, and a compound carries its elements' errors in proportion.", "The states at the Fermi level are averaged over about 0.1 eV.", "The formation energy is relative to hcp Sc (ferromagnetic in r²SCAN, unlike the real metal; the moments lower that metal by about 40 meV per Sc atom), antiferromagnetic δ-Mn (lower in r²SCAN than its usual form) and ferromagnetic fcc Ni.", "r²SCAN can give a metal moments that are too large, or that the real one lacks, and can choose the wrong order.", "r²SCAN's large moments on Mn made several metals' volumes over 5% too large in our tests."], "caution": "Some of these results are doubtful; see the notes after them.", "values": {"formation_energy_eV_per_atom": -0.219, "energy_above_hull_meV_per_atom": 27, "cohesive_energy_eV_per_atom": 3.95, "band_gap_eV": 0.0, "states_at_fermi_level_per_eV_per_atom": 0.82, "unenhanced_sommerfeld_coefficient_mJ_per_K2_per_mol_of_atoms": 1.94, "density_g_per_cm3": 5.47, "volume_Å3_per_atom": 15.86, "magnetic_order": "ferrimagnetic", "kind_of_order_is_decided_in_this_method": true, "net_moment_μB_per_formula_unit": 2.65, "dimensions_of_bonding": 3, "is_polar": false, "nearest_neighbours_Å": {"Mn–Ni": 2.55, "Sc–Mn": 2.98}, "neighbours": {"Sc": "9 Mn (3 at 2.98 and 6 at 3.01 Å), 3 Ni at 3.01 Å and 4 Sc at 3.14 Å", "Mn": "2 Ni at 2.55 Å, 4 Mn (2 at 2.56 and 2 at 2.58 Å) and 6 Sc (2 at 2.98 and 4 at 3.01 Å) [icosahedron]", "Ni": "6 Mn at 2.55 Å and 6 Sc at 3.01 Å [icosahedron]"}, "lowest_mixture_of_other_formulas": [{"formula": "ScMn2", "space_group": "Fd-3m", "share_of_atoms": 0.5, "formation_energy_eV_per_atom": -0.138, "structure_is_by_analogy": true}, {"formula": "ScMnNi", "space_group": "Imma", "share_of_atoms": 0.5, "formation_energy_eV_per_atom": -0.353, "structure_is_from": "our own calculations"}], "energy_above_that_mixture_meV_per_atom": 27}, "structure": {"cell": {"a": 5.141, "c": 8.316}, "sites": [["Sc", "4f", "1/3", "2/3", 0.0609], ["Mn", "6h", 0.8341, 0.6682, 0.25], ["Ni", "2a", 0, 0, 0]], "relaxed_in": "r²SCAN", "before_relaxation": {"source": "a calculated one from the Alexandria database", "space_group": "P6_3/mmc", "cell": {"a": 4.77, "c": 8.45}, "sites": [["Sc", "4f", "1/3", "2/3", 0.0671], ["Mn", "6h", 0.8295, 0.659, 0.25], ["Ni", "2a", 0, 0, 0]]}}, "notes_on_the_results": {"notes": ["Another structure of this formula, one from Alexandria in space group C2/m, lies 7 meV per atom below the crystal. That structure has a formation energy of −0.225 eV per atom and 16.0 Å³ per atom, and is listed with 6 atoms in its primitive cell. On its own mesh of k-points, that structure's gap is zero in r²SCAN.", "A non-collinear magnetic order, of which none was calculated, is likely to be lower.", "In its magnetic order, a distortion strains the crystal by up to 2.3% and shifts atoms by up to 0.03 Å, which is averaged out in the structure that is given."]}, "run_times": {"relaxation_and_ground_state": ["The learned potential PET-OMat, first guess at the structure, which DFT may not use (12 atoms): 9 s on 4 vCPUs (AMD EPYC).", "r²SCAN single point, 2 runs (12 atoms, spin-polarised): 2.4 min (75 k-points) and 3.3 min (320 k-points, light settings) on 4 vCPUs.", "r²SCAN relaxation, 5 runs (12 atoms, spin-polarised): from 11 s (245 k-points, 4 steps) to 36 s (245 k-points, 7 steps) on 16 vCPUs (AMD EPYC), summing to 2.1 min.", "r²SCAN single point, 5 runs (12 atoms, spin-polarised, light settings): from 17 s to 22 s (both of those: 320 k-points) on 4 vCPUs (AMD EPYC), summing to 99 s.", "r²SCAN single point, 17 runs (spin-polarised): from 9 s (12 atoms, 320 k-points, light settings) to 40 s (12 atoms, 600 k-points) on 16 vCPUs, summing to 4.7 min.", "r²SCAN single point with band energies (12 atoms, 500 k-points, bands at 222 k-points, spin-polarised): 28 s on 16 vCPUs (AMD EPYC).", "Together these used 2.4 vCPU-hours."]}}